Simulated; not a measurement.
{"formula": "CsScP2Se4S3", "space_group": "C2", "property": "electric field gradients and quadrupole couplings", "method": {"name": "r²SCAN+rVV10", "program": "dft", "known_error": "In our tests on 74 crystals, 83 quadrupole couplings of various elements lay typically 10% from the measured ones, and within 25% four times in five, though small ones can be far off."}, "notes": ["The gradients are for atoms at rest. Vzz is the tensor's principal value of largest size. A coupling is the size of eQVzz/h, for the isotope's tabulated quadrupole moment Q (Stone, IAEA, INDC(NDS)-0833, 2021). A site's number counts its element's sites in the structure's order.", "The remaining notes are on the crystal's structure and ground state.", "The gap in r²SCAN+rVV10 is typically 20 to 30% too narrow, by our tests."], "values": {"sites": {"Cs": {"Vzz_1e21_V_per_m2": 5.14, "asymmetry": 0.66, "isotope": "133Cs", "quadrupole_coupling_size_MHz": 0.426, "highest_NQR_line_MHz": 0.087}, "Sc": {"Vzz_1e21_V_per_m2": -0.93, "asymmetry": 0.73, "Vzz_axis": "along c", "isotope": "45Sc", "quadrupole_coupling_size_MHz": 4.97, "highest_NQR_line_MHz": 1.0}, "P": {"Vzz_1e21_V_per_m2": 3.34, "asymmetry": 0.15}, "Se1": {"Vzz_1e21_V_per_m2": 44.3, "asymmetry": 0.05}, "Se2": {"Vzz_1e21_V_per_m2": 46.4, "asymmetry": 0.18}, "S1": {"Vzz_1e21_V_per_m2": -20.9, "asymmetry": 0.59, "isotope": "33S", "quadrupole_coupling_size_MHz": 35.1, "highest_NQR_line_MHz": 18.6}, "S2": {"Vzz_1e21_V_per_m2": 19.1, "asymmetry": 0.1, "isotope": "33S", "quadrupole_coupling_size_MHz": 32.1, "highest_NQR_line_MHz": 16.1}}}, "structure": {"cell": {"a": 9.029, "b": 10.075, "c": 6.777, "beta": 100.34}, "sites": [["Cs", "2a", 0, 0, 0], ["Sc", "2b", 0, 0.5911, 0.5], ["P", "4c", 0.1916, 0.244, 0.5836], ["Se", "4c", 0.1583, 0.6206, 0.203], ["Se", "4c", 0.208, 0.7679, 0.6833], ["S", "2b", 0, 0.1156, 0.5], ["S", "4c", 0.1345, 0.4048, 0.7312]], "relaxed_in": "r²SCAN+rVV10", "starting_structure": "a calculated one from the Open Quantum Materials Database"}, "ground_state": {"method": "r²SCAN+rVV10", "program": "dft", "energy_above_hull_meV_per_atom": 5, "magnetic_order": "none"}, "run_times": {"this_property": ["r²SCAN+rVV10 single point with electric field gradients (11 atoms, 147 k-points): 9 s on 16 vCPUs (AMD EPYC)."]}}